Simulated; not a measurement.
{"formula": "Nb5GaSb2", "space_group": "I4/mcm", "property": "relaxed structure and formation energy", "method": {"name": "r²SCAN", "program": "dft", "known_error": "On compounds other than oxides and halides in our tests, it missed measured formation enthalpies by 0.06 eV per atom and volumes by 1.6% on average. Its competing phases and elements may have used one too. Put on one zero, their energies agreed within 0.13 meV per atom in nine of ten, but about one magnetic run in fifty ended in another state."}, "notes": ["A learned potential took the relaxation's first steps, and DFT finished it. No distortion of lower symmetry was looked for, except any that an order of spins or orbitals brings, so the crystal may be unstable against one.", "The values with spin–orbit coupling rest on a further run, with no atom moved. All the others leave it out.", "The hull is built from a list of measured and predicted phases of these elements, in the same method. Most of those were relaxed by a learned potential and then loosely by DFT, which in a few left the potential's cell as it was.", "In our tests the cohesive energies of 22 transition metals missed by 0.4 eV per atom on average, and a compound carries its elements' errors in proportion.", "The states at the Fermi level are averaged over about 0.1 eV.", "A label such as Nb1 counts that element's sites, in the structure's order.", "The formation energy is relative to bcc Nb, α-Ga and rhombohedral Sb.", "Our list of phases has no other structure of this formula, so none was compared."], "structure": {"cell": {"a": 10.588, "c": 5.213}, "sites": [["Nb", "4b", 0, 0.5, 0.25], ["Nb", "16k", 0.0722, 0.2199, 0], ["Ga", "4a", 0, 0, 0.25], ["Sb", "8h", 0.1685, 0.6685, 0]], "relaxed_in": "r²SCAN", "before_relaxation": {"source": "a calculated one from the Materials Cloud three-dimensional crystals database, as copied in the data set Massive Atomic Diversity", "space_group": "I4/mcm", "cell": {"a": 10.505, "c": 5.18}, "sites": [["Nb", "4b", 0, 0.5, 0.25], ["Nb", "16k", 0.0723, 0.2204, 0], ["Ga", "4a", 0, 0, 0.25], ["Sb", "8h", 0.1687, 0.6687, 0]]}}, "values": {"formation_energy_eV_per_atom": -0.39, "energy_above_hull_meV_per_atom": 9, "cohesive_energy_eV_per_atom": 5.4, "band_gap_eV": 0.0, "states_at_fermi_level_per_eV_per_atom": 0.45, "unenhanced_sommerfeld_coefficient_mJ_per_K2_per_mol_of_atoms": 1.05, "density_g_per_cm3": 8.84, "volume_Å3_per_atom": 18.26, "magnetic_order": "none", "formation_energy_with_spin_orbit_eV_per_atom": -0.39, "band_gap_with_spin_orbit_eV": 0.0, "states_at_fermi_level_with_spin_orbit_per_eV_per_atom": 0.45, "dimensions_of_bonding": 3, "is_polar": false, "nearest_neighbours_Å": {"Ga–Ga": 2.61, "Nb–Nb": 2.61, "Nb–Ga": 2.78, "Nb–Sb": 2.8}, "neighbours": {"Nb1": "10 Nb (2 at 2.61 and 8 at 3.33 Å) and 4 Sb at 2.84 Å", "Nb2": "2 Ga at 2.78 Å, 4 Sb (1 at 2.80, 1 at 2.81 and 2 at 3.04 Å) and 9 Nb at 3.02 to 3.47 Å", "Ga": "2 Ga at 2.61 Å and 8 Nb at 2.78 Å", "Sb": "10 Nb at 2.80 to 3.04 Å"}, "shortest_distances_of_other_pairs_Å": {"Sb–Sb": 3.57}, "lowest_mixture_of_other_formulas": [{"formula": "Nb5Ga2Sb", "space_group": "I4/mcm", "share_of_atoms": 0.5, "formation_energy_eV_per_atom": -0.432, "structure_is_from": "Alexandria"}, {"formula": "Nb5Sb4", "space_group": "I4/m", "share_of_atoms": 0.321, "formation_energy_eV_per_atom": -0.367, "structure_is_from": "the Materials Project"}, {"formula": "Nb3Sb", "space_group": "Pm-3n", "share_of_atoms": 0.179, "formation_energy_eV_per_atom": -0.364, "structure_is_from": "the Materials Project"}], "energy_above_that_mixture_meV_per_atom": 9}, "notes_on_the_results": {"notes": ["The relaxed crystal is itself among the listed phases, one built by analogy with a form of Ti₅GaSb₂.", "No lower state came from starting with parallel spins."]}, "run_times": {"relaxation_and_ground_state": ["r²SCAN single point, 5 runs (16 atoms): from 11 s (160 k-points, light settings) to 24 s (160 k-points, spin-polarised, light settings) on 4 vCPUs (AMD EPYC), summing to 93 s.", "r²SCAN relaxation (16 atoms, 160 k-points, 5 steps): 12 s on 16 vCPUs (AMD EPYC).", "r²SCAN single point with band energies (16 atoms, 160 k-points, bands at 129 k-points): 16 s on 16 vCPUs (AMD EPYC).", "r²SCAN single point with density of states (16 atoms, 81 k-points, 648-point k-mesh for the density of states): 9 s on 16 vCPUs (AMD EPYC).", "r²SCAN+SOC single point with density of states (16 atoms, 81 k-points, 648-point k-mesh for the density of states): 31 s on 16 vCPUs (AMD EPYC).", "Together these used 24 vCPU-minutes."]}}